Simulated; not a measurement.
{"material": "amorphous SiO₂/largely crystalline HfO₂ with an oxide layer of 75% Nb and 25% Zr", "family": "dipole layers between amorphous silica and largely crystalline hafnia", "design": {"dopant": "Nb", "codopant": "Zr", "share": 25}, "added_cations_1e14_per_cm2": {"Nb": 5.44, "Zr": 1.81}, "method": "Learned potentials made this structure. NEP89 quenched the two films, and PET-MAD relaxed them, and then, with every mass set to 25 u, melted the middle of the stack at 5000 K, held it at 3200 K for 4.5 ps, cooled it to 1400 K in 9 ps and then to 100 K, and relaxed it. r²SCAN at 500 eV (PAW, Γ point, dipole correction) then relaxed it for up to 12 steps, towards 0.12 eV/Å. Atoms tagged 0 stayed where the potentials put them, and those tagged 2 moved as one body. The undoped stacks' and crystalline oxides' values were calculated beforehand in the DFT code, with the same PAW files. A threshold shift is the vacuum step of a blank, which is the same stack with a layer of HfO₂, less this stack's.", "check_against_measurements": "This method missed its check: for six elements, differences between mean shifts were 0.32 V off, where 0.25 was allowed and predicting no change gives 0.44. That supports a large change's direction, and not its size. The other quantities are unchecked. No measured shift was compared for Nb. No measured shift was compared for Zr.", "limits": "There is no silicon channel, gate metal or fixed charge, and the layer was put at the interface by hand. The potentials have no explicit long-range electrostatics. PET-MAD's energies favour large dipoles more than r²SCAN's do, so it probably exaggerates differences between layers. The slab's free faces can set its gap. The melt's height is fixed by an assumed volume for each oxide, which the added thickness mostly repeats.", "note": "This is one small glass. Its step scatters from glass to glass by 0.6 to 1.2 V, depending on the layer, so only the mean of many is a prediction. A state's shares are as the DFT code divides it among the atoms, and another division would give other shares.", "zero_of_the_shifts": "The blank only adds HfO₂ to HfO₂, which should shift nothing, yet its vacuum step lies 0.26 ± 0.05 V from that of the stack with no layer, for an unknown cause. So the zero of these shifts is unsure by about that much, and those from the blank were mostly more negative than the measured ones. This layer's mean shift is negative from the blank and positive from the stack with no layer, so the calculation doesn't show which way it moves a threshold.", "threshold_shift_of_all_cells_V": {"mean": -0.156, "standard_error": 0.06, "cells": 126, "mean_from_the_stack_with_no_layer": 0.112}, "r2SCAN": {"vacuum_step_hafnia_less_silica_eV": -1.073, "slab_gap_eV": 2.672, "highest_filled_state_shares": {"O": 0.95, "Si": 0.0, "Hf": 0.05, "Zr": 0.0, "Nb": 0.0}, "lowest_empty_state_shares": {"O": 0.34, "Si": 0.01, "Hf": 0.02, "Zr": 0.01, "Nb": 0.62}, "threshold_shift_V": 0.066, "largest_force_left_eV_per_angstrom": 0.228, "dopants": {"Nb": {"effective_coordination_number": 5.06, "oxygen_bond_angstrom": 1.938, "share_of_its_oxygens_on_Si": 0.15, "share_of_its_oxygens_on_Hf": 0.63}, "Zr": {"effective_coordination_number": 6.0, "oxygen_bond_angstrom": 2.115, "share_of_its_oxygens_on_Si": 0.0, "share_of_its_oxygens_on_Hf": 0.73}}, "Si_O_Si_bridges": 46, "oxygens_on_one_Si": 5, "O_O_bonds": 0}, "structure_from_the_learned_potentials": {"cell_angstrom": [10.5, 10.5, 30.0], "elements": "O Si O Si O O O O O O Si O Si O O O O Si O Si O O O Si O O Si O O O O Si Si Si O O Si O Si O O O O O O O Si Si Si O Si O Si Si O Si O O O O Si O Si Si O O O O O O Si O O Hf O O Hf Hf Hf Hf O Hf O O Hf O Hf Hf Hf Hf O Hf O O O Hf O O Hf Hf O O O O O O O O O O O Hf Hf O O O O O Hf O Hf Hf O Hf Hf O O O Hf O O O O O O O Hf O O O O O O O O O O O O O Zr O O O O O O O Nb O O Nb O Nb O O O Nb Nb Nb Zr", "tags": "011100111010010010100100011001100000111000110001110100000111101111111011211212222112122221111221122112222122121211212221211211122221121111121211111111111111111111111111111", "positions_angstrom": [[3.092, 1.121, 7.828], [9.531, 8.864, 11.63], [5.431, 6.192, 9.791], [6.588, 9.416, 11.335], [2.183, 6.984, 6.037], [3.866, 6.94, 8.078], [1.551, 2.288, 9.798], [9.788, 8.283, 10.11], [2.12, 1.25, 12.145], [9.058, 6.115, 8.746], [2.834, 0.101, 11.223], [5.565, 9.463, 7.67], [1.804, 0.98, 8.794], [0.411, 6.065, 10.829], [3.583, 2.873, 6.014], [0.832, 9.074, 6.675], [8.539, 1.376, 10.484], [8.568, 6.41, 7.236], [1.928, 10.224, 9.895], [7.041, 9.083, 8.231], [3.903, 4.361, 8.311], [10.216, 7.813, 12.642], [1.005, 6.893, 8.349], [4.42, 4.039, 6.797], [9.868, 6.897, 6.346], [5.577, 8.175, 11.698], [5.254, 1.726, 10.916], [9.535, 0.22, 5.667], [8.294, 2.97, 8.297], [10.356, 2.478, 11.933], [4.013, 0.867, 10.38], [8.001, 0.454, 6.2], [0.483, 0.132, 6.402], [3.167, 1.306, 6.223], [6.786, 10.088, 5.462], [8.024, 4.979, 6.613], [3.636, 4.41, 11.957], [7.121, 4.127, 13.047], [8.079, 4.893, 11.984], [7.524, 7.674, 7.478], [7.779, 2.079, 6.021], [0.487, 0.898, 7.849], [6.958, 9.107, 9.801], [9.431, 5.233, 12.764], [7.997, 10.326, 7.729], [5.934, 3.531, 7.004], [3.774, 6.914, 6.433], [7.835, 2.665, 9.807], [1.382, 2.504, 11.412], [3.335, 9.688, 12.456], [7.532, 3.424, 6.945], [5.0, 5.584, 12.288], [3.947, 5.738, 9.184], [5.308, 9.598, 6.073], [4.627, 8.132, 5.721], [0.841, 7.464, 6.825], [4.285, 0.281, 5.655], [6.235, 2.367, 9.811], [4.615, 3.028, 11.719], [10.157, 10.349, 11.841], [9.316, 1.24, 11.906], [4.343, 5.45, 5.969], [10.326, 6.835, 9.52], [5.837, 6.617, 11.286], [8.206, 3.958, 10.694], [1.268, 5.927, 13.563], [2.072, 3.797, 12.069], [3.216, 5.313, 10.576], [6.086, 0.449, 11.602], [1.712, 0.873, 5.59], [0.156, 6.255, 12.457], [8.297, 1.314, 13.176], [3.738, 3.097, 22.531], [8.712, 9.894, 20.37], [0.011, 2.181, 20.492], [8.939, 8.344, 24.486], [6.662, 6.483, 20.377], [10.236, 3.092, 24.114], [2.324, 8.345, 23.013], [4.988, 3.093, 24.115], [6.459, 10.093, 22.723], [1.869, 4.73, 18.185], [7.919, 10.336, 18.516], [8.988, 6.592, 22.528], [9.02, 9.284, 17.127], [8.938, 1.346, 24.485], [10.236, 6.592, 24.113], [10.237, 10.092, 24.115], [7.573, 1.343, 23.01], [1.686, 4.455, 14.859], [8.407, 4.953, 16.601], [3.803, 10.315, 20.411], [7.826, 4.828, 20.912], [8.988, 10.092, 22.528], [3.69, 8.346, 24.489], [3.483, 6.58, 20.311], [3.491, 1.644, 15.413], [3.689, 4.85, 24.49], [2.323, 4.846, 23.014], [1.138, 8.634, 18.92], [2.442, 10.377, 18.841], [0.88, 4.843, 24.536], [3.689, 1.346, 24.488], [8.939, 4.844, 24.486], [1.211, 6.595, 22.725], [7.452, 6.192, 18.571], [8.989, 3.093, 22.527], [6.132, 8.342, 24.534], [8.525, 7.441, 16.544], [6.461, 3.092, 22.725], [2.51, 4.799, 20.915], [4.987, 10.092, 24.115], [3.986, 3.412, 20.317], [3.052, 7.89, 18.249], [6.132, 1.343, 24.536], [0.363, 3.086, 15.031], [1.21, 3.093, 22.726], [1.21, 10.095, 22.726], [7.574, 4.843, 23.01], [7.824, 1.258, 20.76], [2.323, 1.344, 23.014], [3.808, 0.024, 14.273], [2.92, 4.007, 16.47], [7.573, 8.344, 23.011], [6.402, 1.392, 18.776], [0.99, 6.535, 18.891], [5.748, 2.814, 14.675], [3.738, 10.094, 22.53], [4.987, 6.592, 24.114], [6.459, 6.592, 22.723], [3.739, 6.596, 22.53], [5.148, 5.065, 20.635], [5.543, 4.702, 16.189], [0.881, 8.343, 24.538], [5.73, 7.611, 17.016], [2.547, 1.298, 20.918], [8.811, 3.199, 20.26], [7.626, 8.301, 20.909], [3.592, 5.401, 18.674], [0.881, 1.342, 24.538], [5.059, 1.49, 20.397], [6.132, 4.842, 24.536], [5.105, 7.707, 20.1], [2.485, 8.422, 20.778], [9.485, 8.143, 18.946], [0.589, 5.174, 16.57], [7.986, 9.119, 12.089], [3.676, 4.435, 13.759], [10.004, 4.308, 18.787], [5.961, 1.342, 16.719], [9.699, 3.265, 16.674], [5.069, 10.082, 18.682], [0.155, 10.158, 19.932], [2.326, 2.943, 19.002], [5.695, 0.142, 14.212], [0.17, 1.766, 17.727], [7.815, 2.766, 18.601], [4.893, 2.903, 18.33], [1.139, 1.398, 19.291], [7.401, 6.297, 11.534], [8.168, 10.177, 15.535], [4.651, 2.796, 16.411], [6.586, 6.288, 14.621], [5.661, 4.644, 14.108], [8.216, 2.406, 15.744], [3.694, 9.297, 15.804], [0.464, 9.218, 17.119], [4.398, 8.804, 17.46], [6.943, 6.146, 16.485], [7.298, 1.11, 14.792], [9.549, 6.208, 18.085]]}, "structure_after_r2SCAN": {"cell_angstrom": [10.5, 10.5, 30.0], "elements": "O Si O Si O O O O O O Si O Si O O O O Si O Si O O O Si O O Si O O O O Si Si Si O O Si O Si O O O O O O O Si Si Si O Si O Si Si O Si O O O O Si O Si Si O O O O O O Si O O Hf O O Hf Hf Hf Hf O Hf O O Hf O Hf Hf Hf Hf O Hf O O O Hf O O Hf Hf O O O O O O O O O O O Hf Hf O O O O O Hf O Hf Hf O Hf Hf O O O Hf O O O O O O O Hf O O O O O O O O O O O O O Zr O O O O O O O Nb O O Nb O Nb O O O Nb Nb Nb Zr", "tags": "011100111010010010100100011001100000111000110001110100000111101111111011211212222112122221111221122112222122121211212221211211122221121111121211111111111111111111111111111", "positions_angstrom": [[3.092, 1.121, 7.828], [9.572, 8.794, 11.625], [5.454, 6.152, 9.746], [6.624, 9.336, 11.337], [2.183, 6.984, 6.037], [3.866, 6.94, 8.078], [1.578, 2.274, 9.797], [9.815, 8.244, 10.103], [2.193, 1.156, 12.101], [9.058, 6.115, 8.746], [2.882, 0.023, 11.158], [5.565, 9.463, 7.67], [1.804, 0.98, 8.794], [0.393, 5.997, 10.798], [3.583, 2.873, 6.014], [0.832, 9.074, 6.675], [8.67, 1.284, 10.369], [8.568, 6.41, 7.236], [1.948, 10.195, 9.841], [7.041, 9.083, 8.231], [3.903, 4.361, 8.311], [10.241, 7.74, 12.644], [1.005, 6.893, 8.349], [4.42, 4.039, 6.797], [9.868, 6.897, 6.346], [5.655, 8.061, 11.702], [5.298, 1.662, 10.892], [9.535, 0.22, 5.667], [8.294, 2.97, 8.297], [10.416, 2.377, 11.951], [4.06, 0.811, 10.33], [8.001, 0.454, 6.2], [0.483, 0.132, 6.402], [3.167, 1.306, 6.223], [6.786, 10.088, 5.462], [8.024, 4.979, 6.613], [3.675, 4.367, 11.89], [7.191, 3.856, 12.829], [8.184, 4.775, 11.92], [7.524, 7.674, 7.478], [7.779, 2.079, 6.021], [0.487, 0.898, 7.849], [6.974, 9.048, 9.795], [9.473, 5.163, 12.787], [7.997, 10.326, 7.729], [5.934, 3.531, 7.004], [3.774, 6.914, 6.433], [7.933, 2.6, 9.798], [1.434, 2.415, 11.418], [3.35, 9.504, 12.314], [7.532, 3.424, 6.945], [5.103, 5.463, 12.192], [3.947, 5.738, 9.184], [5.308, 9.598, 6.073], [4.627, 8.132, 5.721], [0.841, 7.464, 6.825], [4.285, 0.281, 5.655], [6.331, 2.336, 9.861], [4.634, 2.98, 11.654], [10.234, 10.258, 11.813], [9.386, 1.141, 11.821], [4.343, 5.45, 5.969], [10.331, 6.802, 9.51], [5.926, 6.523, 11.236], [8.448, 3.873, 10.634], [1.367, 5.863, 13.437], [2.116, 3.72, 12.068], [3.207, 5.316, 10.572], [6.105, 0.368, 11.56], [1.712, 0.873, 5.59], [0.186, 6.193, 12.425], [8.281, 1.159, 12.988], [4.018, 2.684, 22.107], [9.02, 9.439, 19.943], [0.33, 1.764, 20.072], [9.218, 7.93, 24.061], [6.99, 6.025, 19.95], [10.515, 2.679, 23.689], [2.604, 7.932, 22.588], [5.267, 2.68, 23.691], [6.738, 9.68, 22.299], [2.098, 4.325, 17.902], [8.231, 9.907, 18.112], [9.267, 6.178, 22.104], [9.417, 8.897, 16.729], [9.218, 0.932, 24.061], [10.515, 6.179, 23.689], [10.516, 9.678, 23.69], [7.852, 0.929, 22.586], [1.81, 4.317, 14.639], [8.878, 4.617, 16.182], [4.081, 9.979, 20.038], [8.12, 4.378, 20.484], [9.267, 9.678, 22.104], [3.969, 7.932, 24.065], [3.766, 6.131, 19.892], [3.648, 0.979, 15.42], [3.968, 4.436, 24.065], [2.602, 4.432, 22.59], [1.472, 8.183, 18.584], [2.742, 9.938, 18.458], [1.159, 4.43, 24.112], [3.968, 0.933, 24.064], [9.218, 4.431, 24.062], [1.49, 6.181, 22.3], [7.855, 5.732, 18.192], [9.269, 2.68, 22.103], [6.412, 7.929, 24.109], [8.923, 7.079, 16.172], [6.74, 2.679, 22.3], [2.753, 4.35, 20.47], [5.266, 9.679, 23.69], [4.272, 3.007, 19.89], [3.308, 7.308, 17.93], [6.411, 0.929, 24.112], [0.548, 2.896, 14.946], [1.489, 2.68, 22.302], [1.49, 9.682, 22.301], [7.853, 4.429, 22.586], [8.129, 0.846, 20.332], [2.602, 0.931, 22.59], [3.984, -0.57, 14.218], [3.166, 3.57, 16.107], [7.852, 7.93, 22.586], [6.711, 0.938, 18.393], [1.27, 6.092, 18.761], [5.618, 2.473, 14.382], [4.018, 9.681, 22.106], [5.266, 6.179, 23.69], [6.739, 6.179, 22.299], [4.018, 6.182, 22.105], [5.43, 4.661, 20.29], [5.92, 4.321, 15.952], [1.16, 7.93, 24.113], [6.248, 7.222, 16.705], [2.827, 0.934, 20.499], [9.135, 2.752, 19.874], [7.852, 7.884, 20.476], [3.898, 4.826, 18.338], [1.16, 0.929, 24.113], [5.364, 1.103, 20.024], [6.411, 4.428, 24.111], [5.426, 7.142, 19.349], [2.863, 8.022, 20.393], [9.808, 7.778, 18.584], [1.082, 5.217, 16.324], [8.028, 9.039, 12.072], [3.756, 4.402, 13.649], [10.342, 3.846, 18.337], [6.242, 0.879, 16.382], [9.73, 2.72, 16.453], [5.385, 9.64, 18.38], [0.483, 9.722, 19.594], [2.592, 2.445, 18.51], [5.855, -0.353, 14.026], [0.3, 1.125, 17.34], [8.167, 2.315, 18.166], [5.213, 2.469, 17.985], [1.408, 0.929, 18.838], [7.486, 6.161, 11.443], [8.558, 9.884, 15.194], [4.724, 2.356, 16.131], [6.807, 5.961, 14.324], [5.759, 4.358, 13.911], [8.221, 2.165, 15.4], [4.07, 8.616, 15.653], [0.853, 8.715, 16.761], [4.809, 8.176, 17.331], [7.32, 5.717, 16.13], [7.405, 0.681, 14.624], [9.933, 5.853, 17.669]]}, "run_times": ["melt and quench of 2 cells with the learned potential PET-MAD, 64 runs (171 atoms): 4,089 to 6,558 s each on 4 vCPUs (AMD EPYC).", "r²SCAN relaxation, 128 runs (171 atoms): 105 to 1,025 s each on 16 vCPUs (AMD EPYC, Intel Xeon).", "HSE06 single point, 4 runs (171 atoms): 503 to 756 s each on 16 vCPUs (AMD EPYC)."]}